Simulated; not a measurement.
{"formula": "K3CuCl5", "space_group": "Ibam", "property": "relaxed structure and formation energy", "method": {"name": "r²SCAN+rVV10", "program": "dft"}, "notes": ["A learned potential took the relaxation's first steps, and DFT finished it. No distortion of lower symmetry was looked for, except any that an order of spins or orbitals brings, so the crystal may be unstable against one.", "The hull is built from a list of measured and predicted phases of these elements, in the same method. Most of those were relaxed by a learned potential and then loosely by DFT, which in a few left the potential's cell as it was.", "In our tests the cohesive energies of 22 transition metals missed by 0.4 eV per atom on average, and a compound carries its elements' errors in proportion.", "A label such as K1 counts that element's sites, in the structure's order.", "The formation energy is relative to bcc K, fcc Cu and Cl₂ molecules.", "Without a U, the gap in r²SCAN+rVV10 of a compound with moments on an open d shell can be several times too narrow.", "r²SCAN+rVV10 can choose the wrong magnetic order, or give one to a crystal that really has none."], "caution": "Some of these results are doubtful; see the notes after them.", "structure": {"cell": {"a": 8.071, "b": 8.436, "c": 14.087}, "sites": [["K", "4a", 0, 0, 0.25], ["K", "8j", 0.1635, 0.3398, 0], ["Cu", "4b", 0.5, 0, 0.25], ["Cl", "4c", 0, 0, 0], ["Cl", "16k", 0.1275, 0.3379, 0.3512]], "relaxed_in": "r²SCAN+rVV10", "before_relaxation": {"source": "a calculated one from the Alexandria database", "space_group": "I4/mcm", "cell": {"a": 8.554, "c": 14.249}, "sites": [["K", "4a", 0, 0, 0.25], ["K", "8h", 0.1632, 0.6632, 0], ["Cu", "4b", 0, 0.5, 0.25], ["Cl", "4c", 0, 0, 0], ["Cl", "16l", 0.1425, 0.6425, 0.3524]]}}, "values": {"formation_energy_eV_per_atom": -1.777, "energy_above_hull_meV_per_atom": 31, "cohesive_energy_eV_per_atom": 3.27, "band_gap_eV": 0.64, "gap_is_direct": false, "least_direct_gap_eV": 0.66, "density_g_per_cm3": 2.48, "volume_Å3_per_atom": 26.64, "magnetic_order": "ferromagnetic", "kind_of_order_is_decided_in_this_method": false, "net_moment_μB_per_formula_unit": 1.0, "dimensions_of_bonding": 3, "is_polar": false, "nearest_neighbours_Å": {"Cu–Cl": 2.23, "K–Cl": 3.03}, "neighbours": {"K1": "10 Cl (4 at 3.35, 2 at 3.52 and 4 at 3.60 Å)", "K2": "8 Cl at 3.03 to 3.45 Å", "Cu": "4 Cl at 2.23 Å [CuCl₄ tetrahedron, angles 100 to 125°]", "Cl1": "6 K (2 at 3.03, 2 at 3.16 and 2 at 3.52 Å)", "Cl2": "1 Cu at 2.23 Å and 5 K at 3.08 to 3.60 Å"}, "shortest_distances_of_other_pairs_Å": {"K–K": 3.78, "K–Cu": 4.0}, "lowest_mixture_of_other_formulas": [{"formula": "KCuCl3", "space_group": "P2_1/c", "share_of_atoms": 0.556, "formation_energy_eV_per_atom": -1.425, "structure_is_from": "the Materials Project"}, {"formula": "KCl", "space_group": "Fm-3m", "share_of_atoms": 0.444, "formation_energy_eV_per_atom": -2.288, "structure_is_from": "the Materials Project"}], "energy_above_that_mixture_meV_per_atom": 31}, "notes_on_the_results": {"notes": ["The lowest orders that were compared lie within 1 meV per magnetic atom of each other, so in this method the crystal would order only below about 10 K, if at all, unless other pairs of spins couple more strongly.", "The crystal's relaxation began in space group I4/mcm with 18 atoms in the primitive cell, and didn't keep that symmetry.", "Another structure of this formula, one from Alexandria in space group I4/mcm, lies 10 meV per atom above the crystal.", "The magnetic order is undecided, since the lowest states are too close to rank with confidence.", "The starting structure's symmetry leaves electrons in a partly filled degenerate level, so strains that split it were tried too, and led to this state.", "The band gap is indirect, from Γ to the zone-boundary point k = (0.5, 0.5, 0). Both edges of the gap belong to the minority spin. The least direct gap within one spin lies at a point near k = (0.42, 0, 0). Here k is in the reciprocal axes of the conventional cell."], "on_the_method": {"known_error": "On compounds with a large volume per atom in our tests, it missed measured formation enthalpies by 0.06 eV per atom and volumes by 1.7% on average. Its competing phases and elements may have used any of our builds. Put on one zero, their energies agreed within 0.13 meV per atom in nine of ten, but about one magnetic run in fifty ended in another state."}}, "run_times": {"relaxation_and_ground_state": ["The learned potential PET-MAD, first guess at the structure, which DFT may not use (18 atoms): 11 s on 4 vCPUs (AMD EPYC).", "r²SCAN+rVV10 single point, 2 runs (18 atoms, spin-polarised): 48 s (75 k-points, light settings) and 67 s (3×3×3 k-mesh) on 4 vCPUs.", "r²SCAN+rVV10 single point, 5 runs (spin-polarised): from 16 s (18 atoms, 4×4×4 k-mesh, light settings) to 52 s (18 atoms, 200 k-points) on 16 vCPUs, summing to 2.9 min.", "r²SCAN+rVV10 relaxation (18 atoms, 75 k-points, spin-polarised, 6 steps): 20 s on one H100 GPU.", "r²SCAN+rVV10 single point, 2 runs (18 atoms, 75 k-points): 10 s (light settings) and 29 s (spin-polarised) on 4 vCPUs.", "r²SCAN+rVV10 single point, 4 runs (36 atoms, spin-polarised): from 16 s to 24 s (both of those: 32 k-points, light settings) on 16 vCPUs (AMD EPYC), summing to 78 s.", "r²SCAN+rVV10 single point (36 atoms, 48 k-points, spin-polarised): 3 s on one H100 GPU.", "r²SCAN+rVV10 single point, 8 runs (spin-polarised, light settings): from 11 s (18 atoms, 36 k-points) to 42 s (36 atoms, 32 k-points) on 16 vCPUs (Intel Xeon), summing to 2.5 min.", "r²SCAN+rVV10 relaxation (36 atoms, 32 k-points, spin-polarised, 5 steps): 5 s on one H100 GPU.", "r²SCAN+rVV10 relaxation (18 atoms, 48 k-points, spin-polarised, 9 steps): 24 s on 16 vCPUs (AMD EPYC).", "r²SCAN+rVV10 single point with band energies (18 atoms, 75 k-points, bands at 77 k-points, spin-polarised): 20 s on 16 vCPUs (AMD EPYC).", "r²SCAN+rVV10 single point with band energies, 2 runs (18 atoms, 75 k-points, spin-polarised): 33 s (bands at 22 k-points) and 63 s (bands at 51 k-points) on 4 vCPUs.", "Together these used 2.3 vCPU-hours and 28 s of an H100."]}}